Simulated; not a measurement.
{"formula": "MnAl2Te4", "space_group": "I-42m", "property": "surface energy and band edges", "of": {"face": "(1 0 3)", "termination": "Te, with Al at 0.39 Å beneath it as cut"}, "method": {"name": "r²SCAN+rVV10 on a slab, with HSE06 for the band edges that are marked so", "program": "dft", "known_error": "Magnets with a gap are untested, and on ten faces of other crystals ionisation energies were on average 0.8 eV too low in r²SCAN and 0.4 eV off in HSE06, and up to 1.7 and 1.1 too low."}, "notes": ["The slab was started in the crystal's magnetic order, and no other was tried at the face.", "The band edges are the crystal's own, and leave out the face's states in the gap.", "The moments are sizes, for each element's outermost atoms, however deep those lie. Each is within a sphere whose radius is about 0.4 of its atom's shortest bond, so a change in that bond at the face changes the value by that alone.", "The cut breaks 3.1 Al–Te (2.64 Å) and 3.1 Mn–Te (2.72 Å) bonds per nm², for the two new faces together.", "The slab's atoms weren't shaken in DFT, so any distortion that orders the orbitals at the face may have been missed. In our tests with a U on six faces whose ions have a choice of orbitals, shaking lowered two surface energies, by 12 and 23%.", "The slab is bare and stoichiometric. A learned potential (PET-OMat) chose its cut and starting positions, from which r²SCAN+rVV10 relaxed it, with its middle held. A reconstruction may have been missed.", "The remaining notes are on the crystal's structure and ground state.", "A real form can lie above another if it is made at high pressure or temperature. DFT can also misrank two forms, as r²SCAN puts rutile above anatase, and hcp Co above bcc.", "Without a U, the gap in r²SCAN+rVV10 of a compound with moments on an open d shell can be several times too narrow.", "With spin–orbit coupling a gap in r²SCAN+rVV10 is usually too narrow, so it needn't be nearer the real one than the gap without.", "r²SCAN+rVV10 can choose the wrong magnetic order, or give one to a crystal that really has none."], "caution": "Some of these results are doubtful; see the notes after them.", "structure": {"cell": {"a": 5.928, "c": 12.443}, "sites": [["Mn", "2a", 0, 0, 0], ["Al", "4d", 0, 0.5, 0.25], ["Te", "8i", 0.2306, 0.2306, 0.3783]], "relaxed_in": "r²SCAN+rVV10", "starting_structure": "a calculated one from the Materials Project", "slab": {"atoms": 42, "thickness_A": 20.4, "surface_cell": {"a": 5.93, "b": 11.25, "gamma": 105.3}}}, "values": {"surface_energy_J_per_m2": 0.54, "ionisation_energy_eV": 5.81, "electron_affinity_eV": 4.4, "ionisation_energy_hse06_eV": 6.11, "electron_affinity_hse06_eV": 4.13, "gap_at_face_eV": 1.29, "filled_surface_states_above_valence_top_eV": 0.12, "tensile_surface_stress_averaged_over_directions_N_per_m": 0.3, "outer_atoms_move_out_from_slab_middle_A": {"Te": 0.13}, "moment_within_spheres_of_topmost_atoms_μB": {"Mn": 4.36}, "their_moment_within_spheres_in_the_crystal_μB": {"Mn": 4.35}}, "ground_state": {"method": "r²SCAN+rVV10", "program": "dft", "energy_above_hull_meV_per_atom": 10, "magnetic_order": "antiferromagnetic"}, "notes_on_the_results": {"notes": ["The values leave out spin–orbit coupling, which takes the crystal's gap from 1.41 to 1.24 eV, and can move both band edges.", "Another cut of this face, which the learned potential puts about as low or lower, wasn't calculated to the end or failed a check.", "The remaining notes are on the crystal's structure and ground state.", "The crystal lies 10 meV per atom above another structure of this formula, one built by analogy with a form of MnIn₂Te₄, in space group I-4."]}, "run_times": {"this_property": ["The learned potential PET-OMat, first guess at the structure, which DFT may not use (14 atoms): 12 s on 4 vCPUs (AMD EPYC).", "The learned potential PET-OMat, screening and relaxations of candidate slabs, 4 runs (at most 96 atoms): from 40 s (1 face) to 4.1 min (13 faces) on 16 vCPUs, summing to 6.8 min.", "r²SCAN+rVV10 relaxation in a fixed cell, 9 runs (spin-polarised, cell with vacuum): from 31 s (14 atoms, 9 k-points, 5 steps) to 45 min (84 atoms, 14 k-points, 25 steps) on 16 vCPUs (Intel Xeon), summing to 62 min.", "r²SCAN+rVV10 single point, 20 runs (spin-polarised): from 9 s (14 atoms, 28 k-points) to 12 min (84 atoms, 30 k-points, cell with vacuum) on 16 vCPUs (Intel Xeon), summing to 39 min.", "r²SCAN+rVV10 single point (14 atoms, 6 k-points, spin-polarised, cell with vacuum): 39 s on 4 vCPUs (Intel Xeon).", "r²SCAN+rVV10 single point with band energies, 4 runs (spin-polarised, cell with vacuum): from 2.2 min (28 atoms, 12 k-points, bands at 29 k-points) to 25 min (84 atoms, 30 k-points, bands at 13 k-points) on 16 vCPUs (Intel Xeon), summing to 34 min.", "r²SCAN+rVV10 single point with band energies (14 atoms, 25 k-points, bands at 1 k-point, spin-polarised): 24 s on 4 vCPUs (Intel Xeon).", "HSE06 single point with band energies (14 atoms, 25 k-points, bands at 7 k-points, spin-polarised): 89 s on 16 vCPUs (AMD EPYC).", "HSE06 single point, 4 runs (spin-polarised, cell with vacuum): from 99 s (14 atoms, 6 k-points) to 12 min (56 atoms, 4 k-points) on 16 vCPUs (Intel Xeon), summing to 23 min.", "Together these used 44 vCPU-hours.", "These runs were for 5 cuts of its faces together."]}}